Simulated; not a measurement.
{"formula": "Sr4CoTaO8", "space_group": "Cmmm", "property": "lattice thermal conductivity", "of": {"temperature_K": 300}, "method": {"name": "the phonons' Boltzmann equation with three-phonon, four-phonon and isotope scattering, and wave-like tunnelling between branches, on forces from r²SCAN+U", "program": "The DFT code, phono3py 4.13 and FourPhonon 1.3, with our own scripts for the force constants", "known_error": "In our test of r²SCAN near 300 K on 44 crystals that are bonded in three dimensions, it lay typically 13% above single crystals' measured values and 50% above polycrystals', and one in ten was off by a factor of 2."}, "notes": ["The crystal is taken as perfectly ordered, and any mixing of its elements on one kind of site, as in a solid solution, would usually lower the conductivity, and greatly if their masses differ widely.", "The conductivity is a mean over directions, for the perfect lattice as it is at 0 K, whether or not that survives to this temperature.", "The force constants were fitted to the forces in 100 randomly displaced supercells, with Born charges found by perturbation theory with r²SCAN+U.", "The strongest bonds set the cubic forces' share, which says little of a loosely held atom.", "The carriers' medians are weighted by the heat that each mode carries, and that of the free path needn't be the product of the other two. These medians follow whichever modes still carry the heat, so more scattering can raise them.", "Branches are counted from the lowest at each wavevector.", "The phonons' mesh has 486 wavevectors, and a listed mode's share of the heat is that of all its equivalent wavevectors together. The modes nearest Γ also stand for the longer waves that the mesh misses, so their shares, and those of the lowest frequencies, depend on the mesh.", "Tunnelling between branches is in the conductivity, and is left out of the shares of the heat and of the medians.", "An element's sites are numbered in the order in which the structure lists them.", "Wavevectors q are in the reciprocal axes of the conventional cell. After ≡ comes the shortest equivalent one.", "The values leave out spin–orbit coupling.", "The remaining notes are on the crystal's structure and ground state.", "In a compound of low-spin Fe, Co or Ni without moments, the gap in r²SCAN+U can be too wide as well as too narrow."], "values": {"conductivity_W_per_m_K": 6.6, "conductivity_by_axis_W_per_m_K": {"a": 7.1, "b": 5.5, "c": 7.1}, "isotopically_pure_conductivity_W_per_m_K": 6.6, "conductivity_in_100_nm_grains_W_per_m_K": 4.3, "conductivity_by_axis_within_one_100_nm_grain_W_per_m_K": {"a": 4.8, "b": 3.5, "c": 4.6}, "frequency_below_which_heat_is_carried_in_100_nm_grains_cm-1": {"50%": 87, "90%": 362}, "percent_of_heat_by_the_lowest_three_branches_in_100_nm_grains": 55, "lattice_thermal_diffusivity_mm2_per_s": 2.6, "isochoric_heat_capacity_MJ_per_m3_K": 2.49, "heat_carriers": {"median_free_path_nm": 52, "median_speed_km_per_s": 3.2, "median_lifetime_ps": 16, "percent_of_heat_capacity_that_carries_half_the_heat": 0.62}, "frequency_below_which_heat_is_carried_cm-1": {"50%": 66, "90%": 261}, "percent_of_heat_by_frequency_cm-1": {"0 to 50": 32, "50 to 100": 38, "100 to 150": 9, "150 to 200": 7, "200 to 250": 3, "250 to 300": 2, "300 to 350": 2, "350 to 400": 2, "over 400": 5}, "percent_of_heat_by_branch": {"1": 24, "2": 24, "3": 22, "4": 1, "5": 1, "6": 1, "7 to 42": 27}, "modes_that_carry_the_most_heat": [{"branch": 3, "at": "q = (1/9, 1/3, 1/9)", "equivalent_wavevectors": 8, "frequency_cm-1": 79, "speed_km_per_s": 5.6, "lifetime_ps": 16, "percent_of_heat": 4.4}, {"branch": 3, "at": "q = (1/9, 0, 1/9)", "equivalent_wavevectors": 4, "frequency_cm-1": 62, "speed_km_per_s": 6.1, "lifetime_ps": 20, "percent_of_heat": 3.2}, {"branch": 2, "at": "q = (0, 0, 1/9)", "equivalent_wavevectors": 2, "frequency_cm-1": 28, "speed_km_per_s": 3.9, "lifetime_ps": 77, "percent_of_heat": 2.8}, {"branch": 3, "at": "q = (1/9, 1/3, 0)", "equivalent_wavevectors": 4, "frequency_cm-1": 66, "speed_km_per_s": 5.6, "lifetime_ps": 17, "percent_of_heat": 2.7}, {"branch": 2, "at": "q = (1/9, 0, 0)", "equivalent_wavevectors": 2, "frequency_cm-1": 28, "speed_km_per_s": 3.9, "lifetime_ps": 73, "percent_of_heat": 2.6}, {"branch": 3, "at": "q = (0, 1/3, 1/9)", "equivalent_wavevectors": 4, "frequency_cm-1": 66, "speed_km_per_s": 5.6, "lifetime_ps": 17, "percent_of_heat": 2.6}, {"branch": 1, "at": "q = (0, 1/3, 0)", "equivalent_wavevectors": 2, "frequency_cm-1": 28, "speed_km_per_s": 3.1, "lifetime_ps": 76, "percent_of_heat": 2.4}, {"branch": 1, "at": "q = (1/9, 0, 0)", "equivalent_wavevectors": 2, "frequency_cm-1": 22, "speed_km_per_s": 3.2, "lifetime_ps": 92, "percent_of_heat": 2.3}], "heat_capacity_weighted_anharmonic_linewidth_percent_of_frequency": 1.8, "cubic_forces_at_classical_thermal_displacements_percent_of_harmonic": 14, "four_phonon_percent_of_heat_carrying_phonons_scattering": 9, "tunnelling_percent_of_conductivity": 6}, "structure": {"cell": {"a": 5.462, "b": 12.661, "c": 5.445}, "sites": [["Sr", "4i", 0, 0.3514, 0], ["Sr", "4j", 0, 0.1443, 0.5], ["Co", "2a", 0, 0, 0], ["Ta", "2c", 0.5, 0, 0.5], ["O", "4i", 0, 0.1575, 0], ["O", "4j", 0, 0.3403, 0.5], ["O", "8o", 0.2468, 0, 0.247]], "relaxed_in": "r²SCAN+U (U = 2.3 eV on Co)", "starting_structure": "a calculated one, made by putting other elements into a structure from the Materials Project or the Crystallography Open Database and relaxing it with the learned potential PET-OMat"}, "ground_state": {"method": "r²SCAN+U", "program": "dft", "energy_above_hull_meV_per_atom": 0, "magnetic_order": "none"}, "notes_on_the_results": {"notes": ["The conductivity would be 10% higher without four-phonon scattering, and 1% lower in the relaxation-time approximation.", "Our own correction for the longest sound waves, which phono3py's mesh samples poorly, gives 15% of the conductivity.", "The grains' walls are taken to scatter every phonon. The conductivity in grains includes 0.39 W/(m K) of tunnelling, which was calculated again with the walls' scattering added to the modes' widths. The values by axis within one grain include tunnelling.", "Tunnelling isn't calculated again for the mean values without four-phonon scattering and with one isotope of each element, but is held at 0.39 W/(m K).", "By the fitted force constants, the lowest optical mode at Γ is 104 cm⁻¹, moving the atoms mostly along a, with 82% of its kinetic energy on Sr (72% on Sr1) and 17% on Ta; and the lowest mode of the waves that double the cell, at the zone-boundary point q = (1, 0, 0) ≡ (0, 1, 0), is 65 cm⁻¹, moving the atoms mostly along a, with 39% of its kinetic energy on Sr (26% on Sr2 and 13% on Sr1), 35% on Ta and 17% on O (11% on O3). A mode can be low because its atoms are heavy, so these shares needn't show which atom is held most loosely.", "A separate calculation of its harmonic spectrum, by frozen waves, found no imaginary mode at its own wavevectors."]}, "run_times": {"this_property": ["Drawing of randomly displaced supercells: 1 s on 4 vCPUs (AMD EPYC).", "r²SCAN+U single point, 58 runs: from 6 s (70 atoms, 4 k-points) to 16 s (70 atoms, 2×2×2 k-mesh) on 16 vCPUs (AMD EPYC), summing to 11 min.", "r²SCAN+U single point, 46 runs: from 15 s (42 atoms, 4 k-points) to 33 s (56 atoms, 6 k-points) on 4 vCPUs (AMD EPYC), summing to 17 min.", "r²SCAN+U DFPT permittivity and Born charges with their ground state (14 atoms, 96 k-points, further k-points of its own for the field's response): 27 s on 16 vCPUs (AMD EPYC).", "phono3py and FourPhonon, phonon Boltzmann transport with three-phonon scattering and randomly sampled four-phonon processes, after a fit of force constants to given forces (14 atoms, 486 three-phonon q-points): 3.3 min on 16 vCPUs (AMD EPYC).", "Together these used 5.0 vCPU-hours."]}}